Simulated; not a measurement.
{"series": "an impurity on one Hf site of amorphous HfO₂ (at atom Hf155) in a stack of amorphous HfO₂ on amorphous InGaZnO₄, by its element", "what_changes": "its element", "about": "These values are gathered from the members' own records, and the series may have further members that aren't given here. A pair of members is compared in the methods that have both. The methods disagree on it if two put it in opposite orders, each by more than any stated margin, and it's otherwise too close to tell if one is within that margin. Signs are counted likewise. A percentage is null where the mean size is within the margin. Agreement between methods doesn't show that they're right.", "quantities": [{"quantity": "the level +1/0, in eV over the valence edge of amorphous InGaZnO₄", "methods_and_checks": ["Plane-wave PAW DFT, with waves that fade out about a cutoff of 510 eV and end at 561, the one k-point (¼, ¼, ¼) and 0.01 eV of Gaussian smearing. The meta-GGA r²SCAN and the screened hybrid HSE06 each relaxed all the atoms, at a fixed lattice. Each cell is a periodic stack of 200 to 350 atoms or so, and a charge's images are corrected for in a model of layered dielectrics. Each charge has the lowest form that a search found near that site with the charge kept at the defect. Where a level lies outside the stack's gap, one of its charges is only metastable, and may lie several eV over a form that gives its carrier to the bands. A layer's band edges are calculated apart, in the same functional on a k-mesh, and lined up by the potential at its inner atoms. They are the bulk material's, and lack a thin layer's confinement, though a monolayer's are those of the lone sheet. A crystal's have r²SCAN's shift from spin–orbit coupling, which nothing else has, and a glass's lie in the tails of its bands. Against 10 measured levels of dangling bonds at Si and SiC under SiO₂, HSE06 was 0.58 eV off on average (28% of the gap). That failed our check, as it did no better between like cases than predicting no change. On Si its +1/0 levels were on average 0.31 eV too low (28%), and its 0/−1 levels 0.13 eV too high (12%). On SiC those of a C adatom over a second-layer C, which may not be the measured centre, were 2.01 eV too high (62%). Against 46 measured levels of main-group defects in bulk crystals, placed in the middle of such stacks' channels, HSE06 gave a value for 43, and was 0.13 eV off on average (7% of the gap). That missed our marks, but beat predicting no change between like cases. Against 24 measured levels of transition metals placed likewise, HSE06 was 0.18 eV off on average (13% of the gap). That passed our check. Against 9 measured levels in insulators, which are less surely assigned, HSE06 gave a value for 7, and was 0.54 eV off on average (8% of the insulator's calculated gap), mostly too low. That missed our marks, but beat predicting no change between like cases. Against 36 measured valence offsets at insulators, HSE06 was 0.73 eV off on average (36% of their size), mostly too low. That missed our marks, but beat predicting no change between like cases. HSE06's isotropic hyperfine couplings were a median of 22% from 9 measured ones. That missed our marks, but beat predicting no change between like cases."], "members": [{"member": "Al in place of Hf, 0.6 Å into the amorphous HfO₂ from interface 2, amorphous InGaZnO₄ over amorphous HfO₂ (at Hf155, which was bonded to eight O)", "note": "In HSE06 these two charges are never the lowest together. In HSE06's charge +1 the stack's own anions have bonded to each other (O238–O256), which takes two holes. A level that makes such a bond may be the stack's own, and the search reaches it beside only some defects.", "HSE06": 1.73, "HISS": 2.27, "TASK": 0.58, "r²SCAN": 0.61}, {"member": "C in place of Hf, 1.4 Å into the amorphous HfO₂ from interface 2, amorphous InGaZnO₄ over amorphous HfO₂ (at Hf155, which was bonded to eight O)", "note": "In HSE06 these atoms have left their sites in the clean stack, by up to 2.4 Å: in charge +2 and +1, O230. The energies and levels of such a charge include that rearrangement. In charge 0 the atoms ended in different forms in HSE06 and r²SCAN, so part of their difference is one of structure. In HSE06's charge +2 and +1 the stack has rebonded well beyond the defect, and an atom over 5 Å away has moved by over 1 Å. Its energy and levels include that rearrangement. In HSE06's charge +2 the stack's own anions have bonded to each other (O230–O256), which takes two holes. A level that makes such a bond may be the stack's own, and the search reaches it beside only some defects. A cell of twice the area moves HSE06's energy of charge +1 by +0.22 eV, so the values aren't converged to better than that. In a cell of twice the area, charge +1 relaxed to other bonds, which is part of its change there. In HSE06's charge +2 the atoms that have moved or rebonded reach nearly or right across the cell, so that form may need its own periodic images. ", "HSE06": 1.39, "HISS": 1.83, "TASK": 0.61, "r²SCAN": 0.7}, {"member": "Ge in place of Hf, 0.7 Å into the amorphous HfO₂ from interface 2, amorphous InGaZnO₄ over amorphous HfO₂ (at Hf155, which was bonded to eight O)", "note": "In HSE06 these two charges are never the lowest together. In charge +2 the atoms ended in different forms in HSE06 and r²SCAN, so part of their difference is one of structure. In HSE06's charge +2 the stack's own anions have bonded to each other (O238–O256), which takes two holes. A level that makes such a bond may be the stack's own, and the search reaches it beside only some defects. In a cell of twice the area, charge +2 relaxed to other bonds, which is part of its change there.", "HSE06": 1.12, "HISS": 1.44, "TASK": 0.36, "r²SCAN": 0.44}, {"member": "La in place of Hf, 0.6 Å into the amorphous HfO₂ from interface 2, amorphous InGaZnO₄ over amorphous HfO₂ (at Hf155, which was bonded to eight O)", "note": "In HSE06 these two charges are never the lowest together. In HSE06's charge +1 the stack's own anions have bonded to each other (O106–O256), which takes two holes. A level that makes such a bond may be the stack's own, and the search reaches it beside only some defects. A cell of twice the area moves HSE06's energy of charge +1 by +0.24 eV, so the values aren't converged to better than that.", "HSE06": 1.48, "HISS": 2.03, "TASK": 0.27, "r²SCAN": 0.33}, {"member": "Mg in place of Hf, 0.6 Å into the amorphous HfO₂ from interface 2, amorphous InGaZnO₄ over amorphous HfO₂ (at Hf155, which was bonded to eight O)", "note": "In HSE06 these two charges are never the lowest together. In charge +1 the atoms ended in different forms in HSE06 and r²SCAN, so part of their difference is one of structure. In HSE06's charge +2 and 0 the stack's own anions have bonded to each other (O125–O230 and O238–O256), which takes two holes. A level that makes such a bond may be the stack's own, and the search reaches it beside only some defects. A cell of twice the area moves HSE06's energy of charge +2 by +0.18 eV, so the values aren't converged to better than that. In a cell of twice the area, charge 0 relaxed to other bonds, which is part of its change there.", "HSE06": 1.11, "HISS": 1.52, "TASK": -0.02, "r²SCAN": 0.51}, {"member": "Nb in place of Hf, 0.6 Å into the amorphous HfO₂ from interface 2, amorphous InGaZnO₄ over amorphous HfO₂ (at Hf155, which was bonded to eight O)", "HSE06": 3.79, "HISS": 4.12, "TASK": 3.28}, {"member": "Sc in place of Hf, 0.6 Å into the amorphous HfO₂ from interface 2, amorphous InGaZnO₄ over amorphous HfO₂ (at Hf155, which was bonded to eight O)", "note": "In HSE06 these two charges are never the lowest together. In HSE06's charge +1 the stack's own anions have bonded to each other (O238–O256), which takes two holes. A level that makes such a bond may be the stack's own, and the search reaches it beside only some defects.", "HSE06": 1.88, "HISS": 2.44, "TASK": 0.34}, {"member": "Si in place of Hf, 0.4 Å into the amorphous HfO₂ from interface 2, amorphous InGaZnO₄ over amorphous HfO₂ (at Hf155, which was bonded to eight O)", "note": "In HSE06 these two charges are never the lowest together. In HSE06's charge +2 the stack's own anions have bonded to each other (O238–O256), which takes two holes. A level that makes such a bond may be the stack's own, and the search reaches it beside only some defects.", "HSE06": 1.48, "HISS": 1.92, "TASK": 0.6, "r²SCAN": 0.72}, {"member": "Ti in place of Hf, 0.6 Å into the amorphous HfO₂ from interface 2, amorphous InGaZnO₄ over amorphous HfO₂ (at Hf155, which was bonded to eight O)", "note": "In HSE06 these two charges are never the lowest together. In HSE06's charge +2 the stack's own anions have bonded to each other (O238–O256), which takes two holes. A level that makes such a bond may be the stack's own, and the search reaches it beside only some defects.", "HSE06": 1.25, "HISS": 1.7, "TASK": 0.21, "r²SCAN": 0.44}, {"member": "Y in place of Hf, 0.6 Å into the amorphous HfO₂ from interface 2, amorphous InGaZnO₄ over amorphous HfO₂ (at Hf155, which was bonded to eight O)", "note": "In HSE06 these two charges are never the lowest together. In HSE06 these atoms have left their sites in the clean stack, by up to 2.1 Å: in charge +1, O230. The energies and levels of such a charge include that rearrangement. In HSE06's charge +1 the stack has rebonded well beyond the defect, and an atom over 5 Å away has moved by over 1 Å. Its energy and levels include that rearrangement. In HSE06's charge +1 the stack's own anions have bonded to each other (O189–O192), which takes two holes. A level that makes such a bond may be the stack's own, and the search reaches it beside only some defects. A cell of twice the area moves HSE06's energy of charge +1 by +0.31 eV, so the values aren't converged to better than that. In a cell of twice the area, charge +1 relaxed to other bonds, which is part of its change there.", "HSE06": 1.55, "HISS": 2.06, "TASK": 0.1, "r²SCAN": 0.25}], "agreement": {"margin": 0.05, "HISS against HSE06": {"on_each_member's_sign": {"agree": 10, "disagree": 0}, "on_each_pair's_order": {"agree": 42, "disagree": 0, "too_close_to_tell": 3}, "mean_difference": 0.455, "mean_absolute_difference_as_percent_of_the_mean_size": 27.1, "mean_absolute_difference_in_changes_between_members_as_percent_of_their_mean_size": 14.1}, "TASK against HSE06": {"on_each_member's_sign": {"agree": 9, "disagree": 0, "too_close_to_tell": 1}, "on_each_pair's_order": {"agree": 28, "disagree": 11, "too_close_to_tell": 6}, "mean_difference": -1.04, "mean_absolute_difference_as_percent_of_the_mean_size": 62.3, "mean_absolute_difference_in_changes_between_members_as_percent_of_their_mean_size": 53.1}, "r²SCAN against HSE06": {"on_each_member's_sign": {"agree": 8, "disagree": 0}, "on_each_pair's_order": {"agree": 11, "disagree": 13, "too_close_to_tell": 4}, "mean_difference": -0.889, "mean_absolute_difference_as_percent_of_the_mean_size": 64.0, "mean_absolute_difference_in_changes_between_members_as_percent_of_their_mean_size": 118.2}}}, {"quantity": "the level +1/−1, in eV over the valence edge of amorphous InGaZnO₄", "methods_and_checks": ["Plane-wave PAW DFT, with waves that fade out about a cutoff of 510 eV and end at 561, the one k-point (¼, ¼, ¼) and 0.01 eV of Gaussian smearing. The meta-GGA r²SCAN and the screened hybrid HSE06 each relaxed all the atoms, at a fixed lattice. Each cell is a periodic stack of 200 to 350 atoms or so, and a charge's images are corrected for in a model of layered dielectrics. Each charge has the lowest form that a search found near that site with the charge kept at the defect. Where a level lies outside the stack's gap, one of its charges is only metastable, and may lie several eV over a form that gives its carrier to the bands. A layer's band edges are calculated apart, in the same functional on a k-mesh, and lined up by the potential at its inner atoms. They are the bulk material's, and lack a thin layer's confinement, though a monolayer's are those of the lone sheet. A crystal's have r²SCAN's shift from spin–orbit coupling, which nothing else has, and a glass's lie in the tails of its bands. Against 10 measured levels of dangling bonds at Si and SiC under SiO₂, HSE06 was 0.58 eV off on average (28% of the gap). That failed our check, as it did no better between like cases than predicting no change. On Si its +1/0 levels were on average 0.31 eV too low (28%), and its 0/−1 levels 0.13 eV too high (12%). On SiC those of a C adatom over a second-layer C, which may not be the measured centre, were 2.01 eV too high (62%). Against 46 measured levels of main-group defects in bulk crystals, placed in the middle of such stacks' channels, HSE06 gave a value for 43, and was 0.13 eV off on average (7% of the gap). That missed our marks, but beat predicting no change between like cases. Against 24 measured levels of transition metals placed likewise, HSE06 was 0.18 eV off on average (13% of the gap). That passed our check. Against 9 measured levels in insulators, which are less surely assigned, HSE06 gave a value for 7, and was 0.54 eV off on average (8% of the insulator's calculated gap), mostly too low. That missed our marks, but beat predicting no change between like cases. Against 36 measured valence offsets at insulators, HSE06 was 0.73 eV off on average (36% of their size), mostly too low. That missed our marks, but beat predicting no change between like cases. HSE06's isotropic hyperfine couplings were a median of 22% from 9 measured ones. That missed our marks, but beat predicting no change between like cases."], "members": [{"member": "Al in place of Hf, 0.6 Å into the amorphous HfO₂ from interface 2, amorphous InGaZnO₄ over amorphous HfO₂ (at Hf155, which was bonded to eight O)", "note": "In HSE06's charge +1 the stack's own anions have bonded to each other (O238–O256), which takes two holes. A level that makes such a bond may be the stack's own, and the search reaches it beside only some defects.", "HSE06": 1.65, "HISS": 2.11, "TASK": 0.65, "r²SCAN": 0.72}, {"member": "La in place of Hf, 0.6 Å into the amorphous HfO₂ from interface 2, amorphous InGaZnO₄ over amorphous HfO₂ (at Hf155, which was bonded to eight O)", "note": "In HSE06's charge +1 the stack's own anions have bonded to each other (O106–O256), which takes two holes. A level that makes such a bond may be the stack's own, and the search reaches it beside only some defects. A cell of twice the area moves HSE06's energy of charge +1 by +0.24 eV, so the values aren't converged to better than that.", "HSE06": 1.32, "HISS": 1.79, "TASK": 0.28, "r²SCAN": 0.39}, {"member": "Sc in place of Hf, 0.6 Å into the amorphous HfO₂ from interface 2, amorphous InGaZnO₄ over amorphous HfO₂ (at Hf155, which was bonded to eight O)", "note": "In HSE06's charge +1 the stack's own anions have bonded to each other (O238–O256), which takes two holes. A level that makes such a bond may be the stack's own, and the search reaches it beside only some defects.", "HSE06": 1.44, "HISS": 1.91, "TASK": 0.38}, {"member": "Y in place of Hf, 0.6 Å into the amorphous HfO₂ from interface 2, amorphous InGaZnO₄ over amorphous HfO₂ (at Hf155, which was bonded to eight O)", "note": "In HSE06 these atoms have left their sites in the clean stack, by up to 2.1 Å: in charge +1, O230. The energies and levels of such a charge include that rearrangement. In HSE06's charge +1 the stack has rebonded well beyond the defect, and an atom over 5 Å away has moved by over 1 Å. Its energy and levels include that rearrangement. In HSE06's charge +1 the stack's own anions have bonded to each other (O189–O192), which takes two holes. A level that makes such a bond may be the stack's own, and the search reaches it beside only some defects. A cell of twice the area moves HSE06's energy of charge +1 by +0.31 eV, so the values aren't converged to better than that. In a cell of twice the area, charge +1 relaxed to other bonds, which is part of its change there.", "HSE06": 1.23, "HISS": 1.67, "TASK": 0.24, "r²SCAN": 0.36}], "agreement": {"margin": 0.05, "HISS against HSE06": {"on_each_member's_sign": {"agree": 4, "disagree": 0}, "on_each_pair's_order": {"agree": 6, "disagree": 0}, "mean_difference": 0.46, "mean_absolute_difference_as_percent_of_the_mean_size": 32.6, "mean_absolute_difference_in_changes_between_members_as_percent_of_their_mean_size": 7.2}, "TASK against HSE06": {"on_each_member's_sign": {"agree": 4, "disagree": 0}, "on_each_pair's_order": {"agree": 5, "disagree": 0, "too_close_to_tell": 1}, "mean_difference": -1.02, "mean_absolute_difference_as_percent_of_the_mean_size": 72.5, "mean_absolute_difference_in_changes_between_members_as_percent_of_their_mean_size": 18.1}, "r²SCAN against HSE06": {"on_each_member's_sign": {"agree": 3, "disagree": 0}, "on_each_pair's_order": {"agree": 2, "disagree": 0, "too_close_to_tell": 1}, "mean_difference": -0.91, "mean_absolute_difference_as_percent_of_the_mean_size": 65.0, "mean_absolute_difference_in_changes_between_members_as_percent_of_their_mean_size": 14.3}}}, {"quantity": "the level 0/−1, in eV over the valence edge of amorphous InGaZnO₄", "methods_and_checks": ["Plane-wave PAW DFT, with waves that fade out about a cutoff of 510 eV and end at 561, the one k-point (¼, ¼, ¼) and 0.01 eV of Gaussian smearing. The meta-GGA r²SCAN and the screened hybrid HSE06 each relaxed all the atoms, at a fixed lattice. Each cell is a periodic stack of 200 to 350 atoms or so, and a charge's images are corrected for in a model of layered dielectrics. Each charge has the lowest form that a search found near that site with the charge kept at the defect. Where a level lies outside the stack's gap, one of its charges is only metastable, and may lie several eV over a form that gives its carrier to the bands. A layer's band edges are calculated apart, in the same functional on a k-mesh, and lined up by the potential at its inner atoms. They are the bulk material's, and lack a thin layer's confinement, though a monolayer's are those of the lone sheet. A crystal's have r²SCAN's shift from spin–orbit coupling, which nothing else has, and a glass's lie in the tails of its bands. Against 10 measured levels of dangling bonds at Si and SiC under SiO₂, HSE06 was 0.58 eV off on average (28% of the gap). That failed our check, as it did no better between like cases than predicting no change. On Si its +1/0 levels were on average 0.31 eV too low (28%), and its 0/−1 levels 0.13 eV too high (12%). On SiC those of a C adatom over a second-layer C, which may not be the measured centre, were 2.01 eV too high (62%). Against 46 measured levels of main-group defects in bulk crystals, placed in the middle of such stacks' channels, HSE06 gave a value for 43, and was 0.13 eV off on average (7% of the gap). That missed our marks, but beat predicting no change between like cases. Against 24 measured levels of transition metals placed likewise, HSE06 was 0.18 eV off on average (13% of the gap). That passed our check. Against 9 measured levels in insulators, which are less surely assigned, HSE06 gave a value for 7, and was 0.54 eV off on average (8% of the insulator's calculated gap), mostly too low. That missed our marks, but beat predicting no change between like cases. Against 36 measured valence offsets at insulators, HSE06 was 0.73 eV off on average (36% of their size), mostly too low. That missed our marks, but beat predicting no change between like cases. HSE06's isotropic hyperfine couplings were a median of 22% from 9 measured ones. That missed our marks, but beat predicting no change between like cases."], "members": [{"member": "Al in place of Hf, 0.6 Å into the amorphous HfO₂ from interface 2, amorphous InGaZnO₄ over amorphous HfO₂ (at Hf155, which was bonded to eight O)", "note": "In HSE06 these two charges are never the lowest together. In HSE06's charge +1 the stack's own anions have bonded to each other (O238–O256), which takes two holes. A level that makes such a bond may be the stack's own, and the search reaches it beside only some defects.", "HSE06": 1.57, "HISS": 1.95, "TASK": 0.73, "r²SCAN": 0.83}, {"member": "La in place of Hf, 0.6 Å into the amorphous HfO₂ from interface 2, amorphous InGaZnO₄ over amorphous HfO₂ (at Hf155, which was bonded to eight O)", "note": "In HSE06 these two charges are never the lowest together. In HSE06's charge +1 the stack's own anions have bonded to each other (O106–O256), which takes two holes. A level that makes such a bond may be the stack's own, and the search reaches it beside only some defects. A cell of twice the area moves HSE06's energy of charge +1 by +0.24 eV, so the values aren't converged to better than that.", "HSE06": 1.16, "HISS": 1.55, "TASK": 0.3, "r²SCAN": 0.46}, {"member": "Mg in place of Hf, 0.6 Å into the amorphous HfO₂ from interface 2, amorphous InGaZnO₄ over amorphous HfO₂ (at Hf155, which was bonded to eight O)", "note": "In HSE06 these two charges are never the lowest together. In charge +1 the atoms ended in different forms in HSE06 and r²SCAN, so part of their difference is one of structure. In HSE06's charge +2 and 0 the stack's own anions have bonded to each other (O125–O230 and O238–O256), which takes two holes. A level that makes such a bond may be the stack's own, and the search reaches it beside only some defects. A cell of twice the area moves HSE06's energy of charge +2 by +0.18 eV, so the values aren't converged to better than that. In a cell of twice the area, charge 0 relaxed to other bonds, which is part of its change there.", "HSE06": 1.94, "HISS": 2.5, "TASK": 0.81, "r²SCAN": 0.83}, {"member": "Sc in place of Hf, 0.6 Å into the amorphous HfO₂ from interface 2, amorphous InGaZnO₄ over amorphous HfO₂ (at Hf155, which was bonded to eight O)", "note": "In HSE06 these two charges are never the lowest together. In HSE06's charge +1 the stack's own anions have bonded to each other (O238–O256), which takes two holes. A level that makes such a bond may be the stack's own, and the search reaches it beside only some defects.", "HSE06": 1.0, "HISS": 1.37, "TASK": 0.43, "r²SCAN": 0.54}, {"member": "Ti in place of Hf, 0.6 Å into the amorphous HfO₂ from interface 2, amorphous InGaZnO₄ over amorphous HfO₂ (at Hf155, which was bonded to eight O)", "note": "In HSE06's charge +2 the stack's own anions have bonded to each other (O238–O256), which takes two holes. A level that makes such a bond may be the stack's own, and the search reaches it beside only some defects.", "HSE06": 3.86, "HISS": 3.97, "TASK": 3.45}, {"member": "Y in place of Hf, 0.6 Å into the amorphous HfO₂ from interface 2, amorphous InGaZnO₄ over amorphous HfO₂ (at Hf155, which was bonded to eight O)", "note": "In HSE06 these two charges are never the lowest together. In HSE06 these atoms have left their sites in the clean stack, by up to 2.1 Å: in charge +1, O230. The energies and levels of such a charge include that rearrangement. In HSE06's charge +1 the stack has rebonded well beyond the defect, and an atom over 5 Å away has moved by over 1 Å. Its energy and levels include that rearrangement. In HSE06's charge +1 the stack's own anions have bonded to each other (O189–O192), which takes two holes. A level that makes such a bond may be the stack's own, and the search reaches it beside only some defects. A cell of twice the area moves HSE06's energy of charge +1 by +0.31 eV, so the values aren't converged to better than that. In a cell of twice the area, charge +1 relaxed to other bonds, which is part of its change there.", "HSE06": 0.91, "HISS": 1.27, "TASK": 0.37, "r²SCAN": 0.47}], "agreement": {"margin": 0.05, "HISS against HSE06": {"on_each_member's_sign": {"agree": 6, "disagree": 0}, "on_each_pair's_order": {"agree": 15, "disagree": 0}, "mean_difference": 0.362, "mean_absolute_difference_as_percent_of_the_mean_size": 20.8, "mean_absolute_difference_in_changes_between_members_as_percent_of_their_mean_size": 13.1}, "TASK against HSE06": {"on_each_member's_sign": {"agree": 6, "disagree": 0}, "on_each_pair's_order": {"agree": 13, "disagree": 2}, "mean_difference": -0.725, "mean_absolute_difference_as_percent_of_the_mean_size": 41.7, "mean_absolute_difference_in_changes_between_members_as_percent_of_their_mean_size": 26.9}, "r²SCAN against HSE06": {"on_each_member's_sign": {"agree": 5, "disagree": 0}, "on_each_pair's_order": {"agree": 7, "disagree": 1, "too_close_to_tell": 2}, "mean_difference": -0.69, "mean_absolute_difference_as_percent_of_the_mean_size": 52.4, "mean_absolute_difference_in_changes_between_members_as_percent_of_their_mean_size": 61.6}}}, {"quantity": "the formation energy of charge +1, in eV, with atoms exchanged with their elements and the Fermi level at the valence edge of amorphous InGaZnO₄", "methods_and_checks": ["Plane-wave PAW DFT, with waves that fade out about a cutoff of 510 eV and end at 561, the one k-point (¼, ¼, ¼) and 0.01 eV of Gaussian smearing. The meta-GGA r²SCAN and the screened hybrid HSE06 each relaxed all the atoms, at a fixed lattice. Each cell is a periodic stack of 200 to 350 atoms or so, and a charge's images are corrected for in a model of layered dielectrics. Each charge has the lowest form that a search found near that site with the charge kept at the defect. Where a level lies outside the stack's gap, one of its charges is only metastable, and may lie several eV over a form that gives its carrier to the bands. A layer's band edges are calculated apart, in the same functional on a k-mesh, and lined up by the potential at its inner atoms. They are the bulk material's, and lack a thin layer's confinement, though a monolayer's are those of the lone sheet. A crystal's have r²SCAN's shift from spin–orbit coupling, which nothing else has, and a glass's lie in the tails of its bands. Against 10 measured levels of dangling bonds at Si and SiC under SiO₂, HSE06 was 0.58 eV off on average (28% of the gap). That failed our check, as it did no better between like cases than predicting no change. On Si its +1/0 levels were on average 0.31 eV too low (28%), and its 0/−1 levels 0.13 eV too high (12%). On SiC those of a C adatom over a second-layer C, which may not be the measured centre, were 2.01 eV too high (62%). Against 46 measured levels of main-group defects in bulk crystals, placed in the middle of such stacks' channels, HSE06 gave a value for 43, and was 0.13 eV off on average (7% of the gap). That missed our marks, but beat predicting no change between like cases. Against 24 measured levels of transition metals placed likewise, HSE06 was 0.18 eV off on average (13% of the gap). That passed our check. Against 9 measured levels in insulators, which are less surely assigned, HSE06 gave a value for 7, and was 0.54 eV off on average (8% of the insulator's calculated gap), mostly too low. That missed our marks, but beat predicting no change between like cases. Against 36 measured valence offsets at insulators, HSE06 was 0.73 eV off on average (36% of their size), mostly too low. That missed our marks, but beat predicting no change between like cases. HSE06's isotropic hyperfine couplings were a median of 22% from 9 measured ones. That missed our marks, but beat predicting no change between like cases."], "members": [{"member": "Al in place of Hf, 0.6 Å into the amorphous HfO₂ from interface 2, amorphous InGaZnO₄ over amorphous HfO₂ (at Hf155, which was bonded to eight O)", "note": "In HSE06's charge +1 the stack's own anions have bonded to each other (O238–O256), which takes two holes. A level that makes such a bond may be the stack's own, and the search reaches it beside only some defects.", "HSE06": 2.78, "HISS": 2.5, "r²SCAN": 3.81}, {"member": "C in place of Hf, 1.4 Å into the amorphous HfO₂ from interface 2, amorphous InGaZnO₄ over amorphous HfO₂ (at Hf155, which was bonded to eight O)", "note": "In HSE06 these atoms have left their sites in the clean stack, by up to 2.4 Å: in charge +2 and +1, O230. The energies and levels of such a charge include that rearrangement. In charge 0 the atoms ended in different forms in HSE06 and r²SCAN, so part of their difference is one of structure. In HSE06's charge +2 and +1 the stack has rebonded well beyond the defect, and an atom over 5 Å away has moved by over 1 Å. Its energy and levels include that rearrangement. In HSE06's charge +2 the stack's own anions have bonded to each other (O230–O256), which takes two holes. A level that makes such a bond may be the stack's own, and the search reaches it beside only some defects. A cell of twice the area moves HSE06's energy of charge +1 by +0.22 eV, so the values aren't converged to better than that. In a cell of twice the area, charge +1 relaxed to other bonds, which is part of its change there. In HSE06's charge +2 the atoms that have moved or rebonded reach nearly or right across the cell, so that form may need its own periodic images. ", "HSE06": 7.39, "HISS": 7.44, "r²SCAN": 8.55}, {"member": "Ge in place of Hf, 0.7 Å into the amorphous HfO₂ from interface 2, amorphous InGaZnO₄ over amorphous HfO₂ (at Hf155, which was bonded to eight O)", "note": "In charge +2 the atoms ended in different forms in HSE06 and r²SCAN, so part of their difference is one of structure. In HSE06's charge +2 the stack's own anions have bonded to each other (O238–O256), which takes two holes. A level that makes such a bond may be the stack's own, and the search reaches it beside only some defects. In a cell of twice the area, charge +2 relaxed to other bonds, which is part of its change there.", "HSE06": 5.33, "HISS": 5.34, "r²SCAN": 6.23}, {"member": "La in place of Hf, 0.6 Å into the amorphous HfO₂ from interface 2, amorphous InGaZnO₄ over amorphous HfO₂ (at Hf155, which was bonded to eight O)", "note": "In HSE06's charge +1 the stack's own anions have bonded to each other (O106–O256), which takes two holes. A level that makes such a bond may be the stack's own, and the search reaches it beside only some defects. A cell of twice the area moves HSE06's energy of charge +1 by +0.24 eV, so the values aren't converged to better than that.", "HSE06": 1.93, "HISS": 1.57, "r²SCAN": 2.9}, {"member": "Mg in place of Hf, 0.6 Å into the amorphous HfO₂ from interface 2, amorphous InGaZnO₄ over amorphous HfO₂ (at Hf155, which was bonded to eight O)", "note": "In charge +1 the atoms ended in different forms in HSE06 and r²SCAN, so part of their difference is one of structure. In HSE06's charge +2 and 0 the stack's own anions have bonded to each other (O125–O230 and O238–O256), which takes two holes. A level that makes such a bond may be the stack's own, and the search reaches it beside only some defects. A cell of twice the area moves HSE06's energy of charge +2 by +0.18 eV, so the values aren't converged to better than that. In a cell of twice the area, charge 0 relaxed to other bonds, which is part of its change there.", "HSE06": 5.56, "HISS": 5.5, "r²SCAN": 6.23}, {"member": "Nb in place of Hf, 0.6 Å into the amorphous HfO₂ from interface 2, amorphous InGaZnO₄ over amorphous HfO₂ (at Hf155, which was bonded to eight O)", "HSE06": -0.54, "HISS": -1.01, "r²SCAN": 0.31}, {"member": "Sc in place of Hf, 0.6 Å into the amorphous HfO₂ from interface 2, amorphous InGaZnO₄ over amorphous HfO₂ (at Hf155, which was bonded to eight O)", "note": "In HSE06's charge +1 the stack's own anions have bonded to each other (O238–O256), which takes two holes. A level that makes such a bond may be the stack's own, and the search reaches it beside only some defects.", "HSE06": 0.94, "HISS": 0.55}, {"member": "Si in place of Hf, 0.4 Å into the amorphous HfO₂ from interface 2, amorphous InGaZnO₄ over amorphous HfO₂ (at Hf155, which was bonded to eight O)", "note": "In HSE06's charge +2 the stack's own anions have bonded to each other (O238–O256), which takes two holes. A level that makes such a bond may be the stack's own, and the search reaches it beside only some defects.", "HSE06": 2.06, "HISS": 1.74, "r²SCAN": 3.1}, {"member": "Ta in place of Hf, 0.6 Å into the amorphous HfO₂ from interface 2, amorphous InGaZnO₄ over amorphous HfO₂ (at Hf155, which was bonded to eight O)", "HSE06": -1.27, "HISS": -1.73, "r²SCAN": -0.36}, {"member": "Ti in place of Hf, 0.6 Å into the amorphous HfO₂ from interface 2, amorphous InGaZnO₄ over amorphous HfO₂ (at Hf155, which was bonded to eight O)", "note": "In HSE06's charge +2 the stack's own anions have bonded to each other (O238–O256), which takes two holes. A level that makes such a bond may be the stack's own, and the search reaches it beside only some defects.", "HSE06": 0.62, "HISS": 0.29, "r²SCAN": 1.47}, {"member": "W in place of Hf, 0.6 Å into the amorphous HfO₂ from interface 2, amorphous InGaZnO₄ over amorphous HfO₂ (at Hf155, which was bonded to eight O)", "HSE06": 2.59, "HISS": 2.25, "r²SCAN": 3.41}, {"member": "Y in place of Hf, 0.6 Å into the amorphous HfO₂ from interface 2, amorphous InGaZnO₄ over amorphous HfO₂ (at Hf155, which was bonded to eight O)", "note": "In HSE06 these atoms have left their sites in the clean stack, by up to 2.1 Å: in charge +1, O230. The energies and levels of such a charge include that rearrangement. In HSE06's charge +1 the stack has rebonded well beyond the defect, and an atom over 5 Å away has moved by over 1 Å. Its energy and levels include that rearrangement. In HSE06's charge +1 the stack's own anions have bonded to each other (O189–O192), which takes two holes. A level that makes such a bond may be the stack's own, and the search reaches it beside only some defects. A cell of twice the area moves HSE06's energy of charge +1 by +0.31 eV, so the values aren't converged to better than that. In a cell of twice the area, charge +1 relaxed to other bonds, which is part of its change there.", "HSE06": 1.1, "HISS": 0.74, "r²SCAN": 1.95}], "agreement": {"margin": 0.05, "all methods": {"on_each_member's_sign": {"agree": 11, "disagree": 1}, "on_each_pair's_order": {"agree": 65, "disagree": 0, "too_close_to_tell": 1}}, "HISS against HSE06": {"on_each_member's_sign": {"agree": 12, "disagree": 0}, "on_each_pair's_order": {"agree": 66, "disagree": 0}, "mean_difference": -0.276, "mean_absolute_difference_as_percent_of_the_mean_size": 10.7, "mean_absolute_difference_in_changes_between_members_as_percent_of_their_mean_size": 6.5}, "r²SCAN against HSE06": {"on_each_member's_sign": {"agree": 10, "disagree": 1}, "on_each_pair's_order": {"agree": 54, "disagree": 0, "too_close_to_tell": 1}, "mean_difference": 0.914, "mean_absolute_difference_as_percent_of_the_mean_size": 32.2, "mean_absolute_difference_in_changes_between_members_as_percent_of_their_mean_size": 4.9}}}, {"quantity": "the formation energy of charge 0, in eV, with atoms exchanged with their elements", "methods_and_checks": ["Plane-wave PAW DFT, with waves that fade out about a cutoff of 510 eV and end at 561, the one k-point (¼, ¼, ¼) and 0.01 eV of Gaussian smearing. The meta-GGA r²SCAN and the screened hybrid HSE06 each relaxed all the atoms, at a fixed lattice. Each cell is a periodic stack of 200 to 350 atoms or so, and a charge's images are corrected for in a model of layered dielectrics. Each charge has the lowest form that a search found near that site with the charge kept at the defect. Where a level lies outside the stack's gap, one of its charges is only metastable, and may lie several eV over a form that gives its carrier to the bands. A layer's band edges are calculated apart, in the same functional on a k-mesh, and lined up by the potential at its inner atoms. They are the bulk material's, and lack a thin layer's confinement, though a monolayer's are those of the lone sheet. A crystal's have r²SCAN's shift from spin–orbit coupling, which nothing else has, and a glass's lie in the tails of its bands. Against 10 measured levels of dangling bonds at Si and SiC under SiO₂, HSE06 was 0.58 eV off on average (28% of the gap). That failed our check, as it did no better between like cases than predicting no change. On Si its +1/0 levels were on average 0.31 eV too low (28%), and its 0/−1 levels 0.13 eV too high (12%). On SiC those of a C adatom over a second-layer C, which may not be the measured centre, were 2.01 eV too high (62%). Against 46 measured levels of main-group defects in bulk crystals, placed in the middle of such stacks' channels, HSE06 gave a value for 43, and was 0.13 eV off on average (7% of the gap). That missed our marks, but beat predicting no change between like cases. Against 24 measured levels of transition metals placed likewise, HSE06 was 0.18 eV off on average (13% of the gap). That passed our check. Against 9 measured levels in insulators, which are less surely assigned, HSE06 gave a value for 7, and was 0.54 eV off on average (8% of the insulator's calculated gap), mostly too low. That missed our marks, but beat predicting no change between like cases. Against 36 measured valence offsets at insulators, HSE06 was 0.73 eV off on average (36% of their size), mostly too low. That missed our marks, but beat predicting no change between like cases. HSE06's isotropic hyperfine couplings were a median of 22% from 9 measured ones. That missed our marks, but beat predicting no change between like cases."], "members": [{"member": "Al in place of Hf, 0.6 Å into the amorphous HfO₂ from interface 2, amorphous InGaZnO₄ over amorphous HfO₂ (at Hf155, which was bonded to eight O)", "note": "In HSE06's charge +1 the stack's own anions have bonded to each other (O238–O256), which takes two holes. A level that makes such a bond may be the stack's own, and the search reaches it beside only some defects.", "HSE06": 4.51, "HISS": 4.77, "r²SCAN": 4.42}, {"member": "C in place of Hf, 1.4 Å into the amorphous HfO₂ from interface 2, amorphous InGaZnO₄ over amorphous HfO₂ (at Hf155, which was bonded to eight O)", "note": "In HSE06 these atoms have left their sites in the clean stack, by up to 2.4 Å: in charge +2 and +1, O230. The energies and levels of such a charge include that rearrangement. In charge 0 the atoms ended in different forms in HSE06 and r²SCAN, so part of their difference is one of structure. In HSE06's charge +2 and +1 the stack has rebonded well beyond the defect, and an atom over 5 Å away has moved by over 1 Å. Its energy and levels include that rearrangement. In HSE06's charge +2 the stack's own anions have bonded to each other (O230–O256), which takes two holes. A level that makes such a bond may be the stack's own, and the search reaches it beside only some defects. A cell of twice the area moves HSE06's energy of charge +1 by +0.22 eV, so the values aren't converged to better than that. In a cell of twice the area, charge +1 relaxed to other bonds, which is part of its change there. In HSE06's charge +2 the atoms that have moved or rebonded reach nearly or right across the cell, so that form may need its own periodic images. ", "HSE06": 8.79, "HISS": 9.27, "r²SCAN": 9.24}, {"member": "Ge in place of Hf, 0.7 Å into the amorphous HfO₂ from interface 2, amorphous InGaZnO₄ over amorphous HfO₂ (at Hf155, which was bonded to eight O)", "note": "In charge +2 the atoms ended in different forms in HSE06 and r²SCAN, so part of their difference is one of structure. In HSE06's charge +2 the stack's own anions have bonded to each other (O238–O256), which takes two holes. A level that makes such a bond may be the stack's own, and the search reaches it beside only some defects. In a cell of twice the area, charge +2 relaxed to other bonds, which is part of its change there.", "HSE06": 6.45, "HISS": 6.78, "r²SCAN": 6.67}, {"member": "La in place of Hf, 0.6 Å into the amorphous HfO₂ from interface 2, amorphous InGaZnO₄ over amorphous HfO₂ (at Hf155, which was bonded to eight O)", "note": "In HSE06's charge +1 the stack's own anions have bonded to each other (O106–O256), which takes two holes. A level that makes such a bond may be the stack's own, and the search reaches it beside only some defects. A cell of twice the area moves HSE06's energy of charge +1 by +0.24 eV, so the values aren't converged to better than that.", "HSE06": 3.41, "HISS": 3.6, "r²SCAN": 3.23}, {"member": "Mg in place of Hf, 0.6 Å into the amorphous HfO₂ from interface 2, amorphous InGaZnO₄ over amorphous HfO₂ (at Hf155, which was bonded to eight O)", "note": "In charge +1 the atoms ended in different forms in HSE06 and r²SCAN, so part of their difference is one of structure. In HSE06's charge +2 and 0 the stack's own anions have bonded to each other (O125–O230 and O238–O256), which takes two holes. A level that makes such a bond may be the stack's own, and the search reaches it beside only some defects. A cell of twice the area moves HSE06's energy of charge +2 by +0.18 eV, so the values aren't converged to better than that. In a cell of twice the area, charge 0 relaxed to other bonds, which is part of its change there.", "HSE06": 6.67, "HISS": 7.02, "r²SCAN": 6.74}, {"member": "Nb in place of Hf, 0.6 Å into the amorphous HfO₂ from interface 2, amorphous InGaZnO₄ over amorphous HfO₂ (at Hf155, which was bonded to eight O)", "HSE06": 3.25, "HISS": 3.11}, {"member": "Sc in place of Hf, 0.6 Å into the amorphous HfO₂ from interface 2, amorphous InGaZnO₄ over amorphous HfO₂ (at Hf155, which was bonded to eight O)", "note": "In HSE06's charge +1 the stack's own anions have bonded to each other (O238–O256), which takes two holes. A level that makes such a bond may be the stack's own, and the search reaches it beside only some defects.", "HSE06": 2.82, "HISS": 2.99, "r²SCAN": 2.48}, {"member": "Si in place of Hf, 0.4 Å into the amorphous HfO₂ from interface 2, amorphous InGaZnO₄ over amorphous HfO₂ (at Hf155, which was bonded to eight O)", "note": "In HSE06's charge +2 the stack's own anions have bonded to each other (O238–O256), which takes two holes. A level that makes such a bond may be the stack's own, and the search reaches it beside only some defects.", "HSE06": 3.54, "HISS": 3.66, "r²SCAN": 3.83}, {"member": "Ti in place of Hf, 0.6 Å into the amorphous HfO₂ from interface 2, amorphous InGaZnO₄ over amorphous HfO₂ (at Hf155, which was bonded to eight O)", "note": "In HSE06's charge +2 the stack's own anions have bonded to each other (O238–O256), which takes two holes. A level that makes such a bond may be the stack's own, and the search reaches it beside only some defects.", "HSE06": 1.86, "HISS": 1.99, "r²SCAN": 1.92}, {"member": "Y in place of Hf, 0.6 Å into the amorphous HfO₂ from interface 2, amorphous InGaZnO₄ over amorphous HfO₂ (at Hf155, which was bonded to eight O)", "note": "In HSE06 these atoms have left their sites in the clean stack, by up to 2.1 Å: in charge +1, O230. The energies and levels of such a charge include that rearrangement. In HSE06's charge +1 the stack has rebonded well beyond the defect, and an atom over 5 Å away has moved by over 1 Å. Its energy and levels include that rearrangement. In HSE06's charge +1 the stack's own anions have bonded to each other (O189–O192), which takes two holes. A level that makes such a bond may be the stack's own, and the search reaches it beside only some defects. A cell of twice the area moves HSE06's energy of charge +1 by +0.31 eV, so the values aren't converged to better than that. In a cell of twice the area, charge +1 relaxed to other bonds, which is part of its change there.", "HSE06": 2.65, "HISS": 2.8, "r²SCAN": 2.2}], "agreement": {"margin": 0.05, "all methods": {"on_each_member's_sign": {"agree": 10, "disagree": 0}, "on_each_pair's_order": {"agree": 45, "disagree": 0}}, "HISS against HSE06": {"on_each_member's_sign": {"agree": 10, "disagree": 0}, "on_each_pair's_order": {"agree": 45, "disagree": 0}, "mean_difference": 0.204, "mean_absolute_difference_as_percent_of_the_mean_size": 5.3, "mean_absolute_difference_in_changes_between_members_as_percent_of_their_mean_size": 7.6}, "r²SCAN against HSE06": {"on_each_member's_sign": {"agree": 9, "disagree": 0}, "on_each_pair's_order": {"agree": 36, "disagree": 0}, "mean_difference": 0.00333, "mean_absolute_difference_as_percent_of_the_mean_size": 5.3, "mean_absolute_difference_in_changes_between_members_as_percent_of_their_mean_size": 13.4}}}, {"quantity": "the formation energy of charge −1, in eV, with atoms exchanged with their elements and the Fermi level at the valence edge of amorphous InGaZnO₄", "methods_and_checks": ["Plane-wave PAW DFT, with waves that fade out about a cutoff of 510 eV and end at 561, the one k-point (¼, ¼, ¼) and 0.01 eV of Gaussian smearing. The meta-GGA r²SCAN and the screened hybrid HSE06 each relaxed all the atoms, at a fixed lattice. Each cell is a periodic stack of 200 to 350 atoms or so, and a charge's images are corrected for in a model of layered dielectrics. Each charge has the lowest form that a search found near that site with the charge kept at the defect. Where a level lies outside the stack's gap, one of its charges is only metastable, and may lie several eV over a form that gives its carrier to the bands. A layer's band edges are calculated apart, in the same functional on a k-mesh, and lined up by the potential at its inner atoms. They are the bulk material's, and lack a thin layer's confinement, though a monolayer's are those of the lone sheet. A crystal's have r²SCAN's shift from spin–orbit coupling, which nothing else has, and a glass's lie in the tails of its bands. Against 10 measured levels of dangling bonds at Si and SiC under SiO₂, HSE06 was 0.58 eV off on average (28% of the gap). That failed our check, as it did no better between like cases than predicting no change. On Si its +1/0 levels were on average 0.31 eV too low (28%), and its 0/−1 levels 0.13 eV too high (12%). On SiC those of a C adatom over a second-layer C, which may not be the measured centre, were 2.01 eV too high (62%). Against 46 measured levels of main-group defects in bulk crystals, placed in the middle of such stacks' channels, HSE06 gave a value for 43, and was 0.13 eV off on average (7% of the gap). That missed our marks, but beat predicting no change between like cases. Against 24 measured levels of transition metals placed likewise, HSE06 was 0.18 eV off on average (13% of the gap). That passed our check. Against 9 measured levels in insulators, which are less surely assigned, HSE06 gave a value for 7, and was 0.54 eV off on average (8% of the insulator's calculated gap), mostly too low. That missed our marks, but beat predicting no change between like cases. Against 36 measured valence offsets at insulators, HSE06 was 0.73 eV off on average (36% of their size), mostly too low. That missed our marks, but beat predicting no change between like cases. HSE06's isotropic hyperfine couplings were a median of 22% from 9 measured ones. That missed our marks, but beat predicting no change between like cases."], "members": [{"member": "Al in place of Hf, 0.6 Å into the amorphous HfO₂ from interface 2, amorphous InGaZnO₄ over amorphous HfO₂ (at Hf155, which was bonded to eight O)", "note": "In HSE06's charge +1 the stack's own anions have bonded to each other (O238–O256), which takes two holes. A level that makes such a bond may be the stack's own, and the search reaches it beside only some defects.", "HSE06": 6.08, "HISS": 6.72, "r²SCAN": 5.26}, {"member": "La in place of Hf, 0.6 Å into the amorphous HfO₂ from interface 2, amorphous InGaZnO₄ over amorphous HfO₂ (at Hf155, which was bonded to eight O)", "note": "In HSE06's charge +1 the stack's own anions have bonded to each other (O106–O256), which takes two holes. A level that makes such a bond may be the stack's own, and the search reaches it beside only some defects. A cell of twice the area moves HSE06's energy of charge +1 by +0.24 eV, so the values aren't converged to better than that.", "HSE06": 4.57, "HISS": 5.15, "r²SCAN": 3.69}, {"member": "Mg in place of Hf, 0.6 Å into the amorphous HfO₂ from interface 2, amorphous InGaZnO₄ over amorphous HfO₂ (at Hf155, which was bonded to eight O)", "note": "In charge +1 the atoms ended in different forms in HSE06 and r²SCAN, so part of their difference is one of structure. In HSE06's charge +2 and 0 the stack's own anions have bonded to each other (O125–O230 and O238–O256), which takes two holes. A level that makes such a bond may be the stack's own, and the search reaches it beside only some defects. A cell of twice the area moves HSE06's energy of charge +2 by +0.18 eV, so the values aren't converged to better than that. In a cell of twice the area, charge 0 relaxed to other bonds, which is part of its change there.", "HSE06": 8.61, "HISS": 9.52, "r²SCAN": 7.57}, {"member": "Sc in place of Hf, 0.6 Å into the amorphous HfO₂ from interface 2, amorphous InGaZnO₄ over amorphous HfO₂ (at Hf155, which was bonded to eight O)", "note": "In HSE06's charge +1 the stack's own anions have bonded to each other (O238–O256), which takes two holes. A level that makes such a bond may be the stack's own, and the search reaches it beside only some defects.", "HSE06": 3.81, "HISS": 4.36, "r²SCAN": 3.02}, {"member": "Ti in place of Hf, 0.6 Å into the amorphous HfO₂ from interface 2, amorphous InGaZnO₄ over amorphous HfO₂ (at Hf155, which was bonded to eight O)", "note": "In HSE06's charge +2 the stack's own anions have bonded to each other (O238–O256), which takes two holes. A level that makes such a bond may be the stack's own, and the search reaches it beside only some defects.", "HSE06": 5.72, "HISS": 5.96}, {"member": "Y in place of Hf, 0.6 Å into the amorphous HfO₂ from interface 2, amorphous InGaZnO₄ over amorphous HfO₂ (at Hf155, which was bonded to eight O)", "note": "In HSE06 these atoms have left their sites in the clean stack, by up to 2.1 Å: in charge +1, O230. The energies and levels of such a charge include that rearrangement. In HSE06's charge +1 the stack has rebonded well beyond the defect, and an atom over 5 Å away has moved by over 1 Å. Its energy and levels include that rearrangement. In HSE06's charge +1 the stack's own anions have bonded to each other (O189–O192), which takes two holes. A level that makes such a bond may be the stack's own, and the search reaches it beside only some defects. A cell of twice the area moves HSE06's energy of charge +1 by +0.31 eV, so the values aren't converged to better than that. In a cell of twice the area, charge +1 relaxed to other bonds, which is part of its change there.", "HSE06": 3.55, "HISS": 4.07, "r²SCAN": 2.67}], "agreement": {"margin": 0.05, "all methods": {"on_each_member's_sign": {"agree": 6, "disagree": 0}, "on_each_pair's_order": {"agree": 15, "disagree": 0}}, "HISS against HSE06": {"on_each_member's_sign": {"agree": 6, "disagree": 0}, "on_each_pair's_order": {"agree": 15, "disagree": 0}, "mean_difference": 0.573, "mean_absolute_difference_as_percent_of_the_mean_size": 10.6, "mean_absolute_difference_in_changes_between_members_as_percent_of_their_mean_size": 11.2}, "r²SCAN against HSE06": {"on_each_member's_sign": {"agree": 5, "disagree": 0}, "on_each_pair's_order": {"agree": 10, "disagree": 0}, "mean_difference": -0.882, "mean_absolute_difference_as_percent_of_the_mean_size": 16.6, "mean_absolute_difference_in_changes_between_members_as_percent_of_their_mean_size": 4.5}}}, {"quantity": "the level +2/+1, in eV over the valence edge of amorphous InGaZnO₄", "methods_and_checks": ["Plane-wave PAW DFT, with waves that fade out about a cutoff of 510 eV and end at 561, the one k-point (¼, ¼, ¼) and 0.01 eV of Gaussian smearing. The meta-GGA r²SCAN and the screened hybrid HSE06 each relaxed all the atoms, at a fixed lattice. Each cell is a periodic stack of 200 to 350 atoms or so, and a charge's images are corrected for in a model of layered dielectrics. Each charge has the lowest form that a search found near that site with the charge kept at the defect. Where a level lies outside the stack's gap, one of its charges is only metastable, and may lie several eV over a form that gives its carrier to the bands. A layer's band edges are calculated apart, in the same functional on a k-mesh, and lined up by the potential at its inner atoms. They are the bulk material's, and lack a thin layer's confinement, though a monolayer's are those of the lone sheet. A crystal's have r²SCAN's shift from spin–orbit coupling, which nothing else has, and a glass's lie in the tails of its bands. Against 10 measured levels of dangling bonds at Si and SiC under SiO₂, HSE06 was 0.58 eV off on average (28% of the gap). That failed our check, as it did no better between like cases than predicting no change. On Si its +1/0 levels were on average 0.31 eV too low (28%), and its 0/−1 levels 0.13 eV too high (12%). On SiC those of a C adatom over a second-layer C, which may not be the measured centre, were 2.01 eV too high (62%). Against 46 measured levels of main-group defects in bulk crystals, placed in the middle of such stacks' channels, HSE06 gave a value for 43, and was 0.13 eV off on average (7% of the gap). That missed our marks, but beat predicting no change between like cases. Against 24 measured levels of transition metals placed likewise, HSE06 was 0.18 eV off on average (13% of the gap). That passed our check. Against 9 measured levels in insulators, which are less surely assigned, HSE06 gave a value for 7, and was 0.54 eV off on average (8% of the insulator's calculated gap), mostly too low. That missed our marks, but beat predicting no change between like cases. Against 36 measured valence offsets at insulators, HSE06 was 0.73 eV off on average (36% of their size), mostly too low. That missed our marks, but beat predicting no change between like cases. HSE06's isotropic hyperfine couplings were a median of 22% from 9 measured ones. That missed our marks, but beat predicting no change between like cases."], "members": [{"member": "C in place of Hf, 1.4 Å into the amorphous HfO₂ from interface 2, amorphous InGaZnO₄ over amorphous HfO₂ (at Hf155, which was bonded to eight O)", "note": "In HSE06 these atoms have left their sites in the clean stack, by up to 2.4 Å: in charge +2 and +1, O230. The energies and levels of such a charge include that rearrangement. In charge 0 the atoms ended in different forms in HSE06 and r²SCAN, so part of their difference is one of structure. In HSE06's charge +2 and +1 the stack has rebonded well beyond the defect, and an atom over 5 Å away has moved by over 1 Å. Its energy and levels include that rearrangement. In HSE06's charge +2 the stack's own anions have bonded to each other (O230–O256), which takes two holes. A level that makes such a bond may be the stack's own, and the search reaches it beside only some defects. A cell of twice the area moves HSE06's energy of charge +1 by +0.22 eV, so the values aren't converged to better than that. In a cell of twice the area, charge +1 relaxed to other bonds, which is part of its change there. In HSE06's charge +2 the atoms that have moved or rebonded reach nearly or right across the cell, so that form may need its own periodic images. ", "HSE06": 1.22, "HISS": 1.73, "TASK": -0.17, "r²SCAN": 0.07}, {"member": "Ge in place of Hf, 0.7 Å into the amorphous HfO₂ from interface 2, amorphous InGaZnO₄ over amorphous HfO₂ (at Hf155, which was bonded to eight O)", "note": "In HSE06 these two charges are never the lowest together. In charge +2 the atoms ended in different forms in HSE06 and r²SCAN, so part of their difference is one of structure. In HSE06's charge +2 the stack's own anions have bonded to each other (O238–O256), which takes two holes. A level that makes such a bond may be the stack's own, and the search reaches it beside only some defects. In a cell of twice the area, charge +2 relaxed to other bonds, which is part of its change there.", "HSE06": 1.5, "HISS": 2.06, "TASK": 0.32, "r²SCAN": 0.34}, {"member": "Mg in place of Hf, 0.6 Å into the amorphous HfO₂ from interface 2, amorphous InGaZnO₄ over amorphous HfO₂ (at Hf155, which was bonded to eight O)", "note": "In HSE06 these two charges are never the lowest together. In charge +1 the atoms ended in different forms in HSE06 and r²SCAN, so part of their difference is one of structure. In HSE06's charge +2 and 0 the stack's own anions have bonded to each other (O125–O230 and O238–O256), which takes two holes. A level that makes such a bond may be the stack's own, and the search reaches it beside only some defects. A cell of twice the area moves HSE06's energy of charge +2 by +0.18 eV, so the values aren't converged to better than that. In a cell of twice the area, charge 0 relaxed to other bonds, which is part of its change there.", "HSE06": 1.65, "HISS": 2.21, "TASK": 0.47}, {"member": "Si in place of Hf, 0.4 Å into the amorphous HfO₂ from interface 2, amorphous InGaZnO₄ over amorphous HfO₂ (at Hf155, which was bonded to eight O)", "note": "In HSE06 these two charges are never the lowest together. In HSE06's charge +2 the stack's own anions have bonded to each other (O238–O256), which takes two holes. A level that makes such a bond may be the stack's own, and the search reaches it beside only some defects.", "HSE06": 1.79, "HISS": 2.3, "TASK": 0.64, "r²SCAN": 0.67}, {"member": "Ti in place of Hf, 0.6 Å into the amorphous HfO₂ from interface 2, amorphous InGaZnO₄ over amorphous HfO₂ (at Hf155, which was bonded to eight O)", "note": "In HSE06 these two charges are never the lowest together. In HSE06's charge +2 the stack's own anions have bonded to each other (O238–O256), which takes two holes. A level that makes such a bond may be the stack's own, and the search reaches it beside only some defects.", "HSE06": 1.46, "HISS": 2.02, "TASK": 0.27, "r²SCAN": 0.32}, {"member": "W in place of Hf, 0.6 Å into the amorphous HfO₂ from interface 2, amorphous InGaZnO₄ over amorphous HfO₂ (at Hf155, which was bonded to eight O)", "HSE06": 2.88, "HISS": 3.2, "TASK": 2.34, "r²SCAN": 2.16}], "agreement": {"margin": 0.05, "HISS against HSE06": {"on_each_member's_sign": {"agree": 6, "disagree": 0}, "on_each_pair's_order": {"agree": 14, "disagree": 0, "too_close_to_tell": 1}, "mean_difference": 0.503, "mean_absolute_difference_as_percent_of_the_mean_size": 28.8, "mean_absolute_difference_in_changes_between_members_as_percent_of_their_mean_size": 14.8}, "TASK against HSE06": {"on_each_member's_sign": {"agree": 5, "disagree": 1}, "on_each_pair's_order": {"agree": 14, "disagree": 0, "too_close_to_tell": 1}, "mean_difference": -1.1, "mean_absolute_difference_as_percent_of_the_mean_size": 63.1, "mean_absolute_difference_in_changes_between_members_as_percent_of_their_mean_size": 46.3}, "r²SCAN against HSE06": {"on_each_member's_sign": {"agree": 5, "disagree": 0}, "on_each_pair's_order": {"agree": 9, "disagree": 0, "too_close_to_tell": 1}, "mean_difference": -1.06, "mean_absolute_difference_as_percent_of_the_mean_size": 59.8, "mean_absolute_difference_in_changes_between_members_as_percent_of_their_mean_size": 24.9}}}, {"quantity": "the formation energy of charge +2, in eV, with atoms exchanged with their elements and the Fermi level at the valence edge of amorphous InGaZnO₄", "methods_and_checks": ["Plane-wave PAW DFT, with waves that fade out about a cutoff of 510 eV and end at 561, the one k-point (¼, ¼, ¼) and 0.01 eV of Gaussian smearing. The meta-GGA r²SCAN and the screened hybrid HSE06 each relaxed all the atoms, at a fixed lattice. Each cell is a periodic stack of 200 to 350 atoms or so, and a charge's images are corrected for in a model of layered dielectrics. Each charge has the lowest form that a search found near that site with the charge kept at the defect. Where a level lies outside the stack's gap, one of its charges is only metastable, and may lie several eV over a form that gives its carrier to the bands. A layer's band edges are calculated apart, in the same functional on a k-mesh, and lined up by the potential at its inner atoms. They are the bulk material's, and lack a thin layer's confinement, though a monolayer's are those of the lone sheet. A crystal's have r²SCAN's shift from spin–orbit coupling, which nothing else has, and a glass's lie in the tails of its bands. Against 10 measured levels of dangling bonds at Si and SiC under SiO₂, HSE06 was 0.58 eV off on average (28% of the gap). That failed our check, as it did no better between like cases than predicting no change. On Si its +1/0 levels were on average 0.31 eV too low (28%), and its 0/−1 levels 0.13 eV too high (12%). On SiC those of a C adatom over a second-layer C, which may not be the measured centre, were 2.01 eV too high (62%). Against 46 measured levels of main-group defects in bulk crystals, placed in the middle of such stacks' channels, HSE06 gave a value for 43, and was 0.13 eV off on average (7% of the gap). That missed our marks, but beat predicting no change between like cases. Against 24 measured levels of transition metals placed likewise, HSE06 was 0.18 eV off on average (13% of the gap). That passed our check. Against 9 measured levels in insulators, which are less surely assigned, HSE06 gave a value for 7, and was 0.54 eV off on average (8% of the insulator's calculated gap), mostly too low. That missed our marks, but beat predicting no change between like cases. Against 36 measured valence offsets at insulators, HSE06 was 0.73 eV off on average (36% of their size), mostly too low. That missed our marks, but beat predicting no change between like cases. HSE06's isotropic hyperfine couplings were a median of 22% from 9 measured ones. That missed our marks, but beat predicting no change between like cases."], "members": [{"member": "C in place of Hf, 1.4 Å into the amorphous HfO₂ from interface 2, amorphous InGaZnO₄ over amorphous HfO₂ (at Hf155, which was bonded to eight O)", "note": "In HSE06 these atoms have left their sites in the clean stack, by up to 2.4 Å: in charge +2 and +1, O230. The energies and levels of such a charge include that rearrangement. In charge 0 the atoms ended in different forms in HSE06 and r²SCAN, so part of their difference is one of structure. In HSE06's charge +2 and +1 the stack has rebonded well beyond the defect, and an atom over 5 Å away has moved by over 1 Å. Its energy and levels include that rearrangement. In HSE06's charge +2 the stack's own anions have bonded to each other (O230–O256), which takes two holes. A level that makes such a bond may be the stack's own, and the search reaches it beside only some defects. A cell of twice the area moves HSE06's energy of charge +1 by +0.22 eV, so the values aren't converged to better than that. In a cell of twice the area, charge +1 relaxed to other bonds, which is part of its change there. In HSE06's charge +2 the atoms that have moved or rebonded reach nearly or right across the cell, so that form may need its own periodic images. ", "HSE06": 6.17, "HISS": 5.71, "r²SCAN": 8.47}, {"member": "Ge in place of Hf, 0.7 Å into the amorphous HfO₂ from interface 2, amorphous InGaZnO₄ over amorphous HfO₂ (at Hf155, which was bonded to eight O)", "note": "In charge +2 the atoms ended in different forms in HSE06 and r²SCAN, so part of their difference is one of structure. In HSE06's charge +2 the stack's own anions have bonded to each other (O238–O256), which takes two holes. A level that makes such a bond may be the stack's own, and the search reaches it beside only some defects. In a cell of twice the area, charge +2 relaxed to other bonds, which is part of its change there.", "HSE06": 3.83, "HISS": 3.28, "r²SCAN": 5.89}, {"member": "Mg in place of Hf, 0.6 Å into the amorphous HfO₂ from interface 2, amorphous InGaZnO₄ over amorphous HfO₂ (at Hf155, which was bonded to eight O)", "note": "In charge +1 the atoms ended in different forms in HSE06 and r²SCAN, so part of their difference is one of structure. In HSE06's charge +2 and 0 the stack's own anions have bonded to each other (O125–O230 and O238–O256), which takes two holes. A level that makes such a bond may be the stack's own, and the search reaches it beside only some defects. A cell of twice the area moves HSE06's energy of charge +2 by +0.18 eV, so the values aren't converged to better than that. In a cell of twice the area, charge 0 relaxed to other bonds, which is part of its change there.", "HSE06": 3.91, "HISS": 3.29}, {"member": "Si in place of Hf, 0.4 Å into the amorphous HfO₂ from interface 2, amorphous InGaZnO₄ over amorphous HfO₂ (at Hf155, which was bonded to eight O)", "note": "In HSE06's charge +2 the stack's own anions have bonded to each other (O238–O256), which takes two holes. A level that makes such a bond may be the stack's own, and the search reaches it beside only some defects.", "HSE06": 0.28, "HISS": -0.56, "r²SCAN": 2.44}, {"member": "Ti in place of Hf, 0.6 Å into the amorphous HfO₂ from interface 2, amorphous InGaZnO₄ over amorphous HfO₂ (at Hf155, which was bonded to eight O)", "note": "In HSE06's charge +2 the stack's own anions have bonded to each other (O238–O256), which takes two holes. A level that makes such a bond may be the stack's own, and the search reaches it beside only some defects.", "HSE06": -0.85, "HISS": -1.73, "r²SCAN": 1.16}, {"member": "W in place of Hf, 0.6 Å into the amorphous HfO₂ from interface 2, amorphous InGaZnO₄ over amorphous HfO₂ (at Hf155, which was bonded to eight O)", "HSE06": -0.28, "HISS": -0.95, "r²SCAN": 1.26}], "agreement": {"margin": 0.05, "all methods": {"on_each_member's_sign": {"agree": 3, "disagree": 3}, "on_each_pair's_order": {"agree": 14, "disagree": 0, "too_close_to_tell": 1}}, "HISS against HSE06": {"on_each_member's_sign": {"agree": 5, "disagree": 1}, "on_each_pair's_order": {"agree": 14, "disagree": 0, "too_close_to_tell": 1}, "mean_difference": -0.67, "mean_absolute_difference_as_percent_of_the_mean_size": 26.2, "mean_absolute_difference_in_changes_between_members_as_percent_of_their_mean_size": 5.9}, "r²SCAN against HSE06": {"on_each_member's_sign": {"agree": 3, "disagree": 2}, "on_each_pair's_order": {"agree": 10, "disagree": 0}, "mean_difference": 2.01, "mean_absolute_difference_as_percent_of_the_mean_size": 88.3, "mean_absolute_difference_in_changes_between_members_as_percent_of_their_mean_size": 9.2}}}, {"quantity": "the level +2/0, in eV over the valence edge of amorphous InGaZnO₄", "methods_and_checks": ["Plane-wave PAW DFT, with waves that fade out about a cutoff of 510 eV and end at 561, the one k-point (¼, ¼, ¼) and 0.01 eV of Gaussian smearing. The meta-GGA r²SCAN and the screened hybrid HSE06 each relaxed all the atoms, at a fixed lattice. Each cell is a periodic stack of 200 to 350 atoms or so, and a charge's images are corrected for in a model of layered dielectrics. Each charge has the lowest form that a search found near that site with the charge kept at the defect. Where a level lies outside the stack's gap, one of its charges is only metastable, and may lie several eV over a form that gives its carrier to the bands. A layer's band edges are calculated apart, in the same functional on a k-mesh, and lined up by the potential at its inner atoms. They are the bulk material's, and lack a thin layer's confinement, though a monolayer's are those of the lone sheet. A crystal's have r²SCAN's shift from spin–orbit coupling, which nothing else has, and a glass's lie in the tails of its bands. Against 10 measured levels of dangling bonds at Si and SiC under SiO₂, HSE06 was 0.58 eV off on average (28% of the gap). That failed our check, as it did no better between like cases than predicting no change. On Si its +1/0 levels were on average 0.31 eV too low (28%), and its 0/−1 levels 0.13 eV too high (12%). On SiC those of a C adatom over a second-layer C, which may not be the measured centre, were 2.01 eV too high (62%). Against 46 measured levels of main-group defects in bulk crystals, placed in the middle of such stacks' channels, HSE06 gave a value for 43, and was 0.13 eV off on average (7% of the gap). That missed our marks, but beat predicting no change between like cases. Against 24 measured levels of transition metals placed likewise, HSE06 was 0.18 eV off on average (13% of the gap). That passed our check. Against 9 measured levels in insulators, which are less surely assigned, HSE06 gave a value for 7, and was 0.54 eV off on average (8% of the insulator's calculated gap), mostly too low. That missed our marks, but beat predicting no change between like cases. Against 36 measured valence offsets at insulators, HSE06 was 0.73 eV off on average (36% of their size), mostly too low. That missed our marks, but beat predicting no change between like cases. HSE06's isotropic hyperfine couplings were a median of 22% from 9 measured ones. That missed our marks, but beat predicting no change between like cases."], "members": [{"member": "Ge in place of Hf, 0.7 Å into the amorphous HfO₂ from interface 2, amorphous InGaZnO₄ over amorphous HfO₂ (at Hf155, which was bonded to eight O)", "note": "In charge +2 the atoms ended in different forms in HSE06 and r²SCAN, so part of their difference is one of structure. In HSE06's charge +2 the stack's own anions have bonded to each other (O238–O256), which takes two holes. A level that makes such a bond may be the stack's own, and the search reaches it beside only some defects. In a cell of twice the area, charge +2 relaxed to other bonds, which is part of its change there.", "HSE06": 1.31, "HISS": 1.75, "TASK": 0.34, "r²SCAN": 0.39}, {"member": "Mg in place of Hf, 0.6 Å into the amorphous HfO₂ from interface 2, amorphous InGaZnO₄ over amorphous HfO₂ (at Hf155, which was bonded to eight O)", "note": "In charge +1 the atoms ended in different forms in HSE06 and r²SCAN, so part of their difference is one of structure. In HSE06's charge +2 and 0 the stack's own anions have bonded to each other (O125–O230 and O238–O256), which takes two holes. A level that makes such a bond may be the stack's own, and the search reaches it beside only some defects. A cell of twice the area moves HSE06's energy of charge +2 by +0.18 eV, so the values aren't converged to better than that. In a cell of twice the area, charge 0 relaxed to other bonds, which is part of its change there.", "HSE06": 1.38, "HISS": 1.87, "TASK": 0.22}, {"member": "Si in place of Hf, 0.4 Å into the amorphous HfO₂ from interface 2, amorphous InGaZnO₄ over amorphous HfO₂ (at Hf155, which was bonded to eight O)", "note": "In HSE06's charge +2 the stack's own anions have bonded to each other (O238–O256), which takes two holes. A level that makes such a bond may be the stack's own, and the search reaches it beside only some defects.", "HSE06": 1.63, "HISS": 2.11, "TASK": 0.62, "r²SCAN": 0.7}, {"member": "Ti in place of Hf, 0.6 Å into the amorphous HfO₂ from interface 2, amorphous InGaZnO₄ over amorphous HfO₂ (at Hf155, which was bonded to eight O)", "note": "In HSE06's charge +2 the stack's own anions have bonded to each other (O238–O256), which takes two holes. A level that makes such a bond may be the stack's own, and the search reaches it beside only some defects.", "HSE06": 1.36, "HISS": 1.86, "TASK": 0.24, "r²SCAN": 0.38}], "agreement": {"margin": 0.05, "HISS against HSE06": {"on_each_member's_sign": {"agree": 4, "disagree": 0}, "on_each_pair's_order": {"agree": 4, "disagree": 0, "too_close_to_tell": 2}, "mean_difference": 0.478, "mean_absolute_difference_as_percent_of_the_mean_size": 33.6, "mean_absolute_difference_in_changes_between_members_as_percent_of_their_mean_size": 19.4}, "TASK against HSE06": {"on_each_member's_sign": {"agree": 4, "disagree": 0}, "on_each_pair's_order": {"agree": 3, "disagree": 1, "too_close_to_tell": 2}, "mean_difference": -1.06, "mean_absolute_difference_as_percent_of_the_mean_size": 75.0, "mean_absolute_difference_in_changes_between_members_as_percent_of_their_mean_size": 69.4}, "r²SCAN against HSE06": {"on_each_member's_sign": {"agree": 3, "disagree": 0}, "on_each_pair's_order": {"agree": 2, "disagree": 0, "too_close_to_tell": 1}, "mean_difference": -0.943, "mean_absolute_difference_as_percent_of_the_mean_size": 65.8, "mean_absolute_difference_in_changes_between_members_as_percent_of_their_mean_size": 18.8}}}]}